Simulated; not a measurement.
{"formula": "Pd14AgSn", "space_group": "P4/mmm", "property": "optical response and colour of a metal", "method": {"name": "r²SCAN", "program": "dft", "known_error": "In our tests on 21 metals, its reflectance near 633 nm missed the measured one by 4 percentage points in the median, but by 19 to 28 in copper, TiN and AuAl₂, and in an earlier test by 38 in VN."}, "notes": ["The spectrum is that of independent particles, without local fields or spin–orbit coupling. The free electrons' damping isn't calculated, but taken as 0.1 eV. The transitions between bands are smeared by 0.1 eV, and their lifetimes, which would smooth peaks and dips, are left out.", "A reflectance is a flat surface's at normal incidence, and the colour is that of its mirror reflection in daylight. They and ε are means over polarisations. The film is free-standing and has that mean ε, and the sunlight is AM1.5G. The sphere is far smaller than the wavelength, and a value for a range is a mean over photon energy.", "The lowest plasmon is taken as the first energy at which ε₁ rises through zero with an ε₂ under 2, or under 5 if that zero is sharp."], "values": {"unscreened_plasma_energy_of_free_electrons_eV": 4.38, "least_unscreened_plasma_energy_over_polarisations_eV": 3.94, "polarisation_of_plasmon_and_onset": "across c", "lowest_plasmon_eV": null, "interband_onset_eV": null, "reflectance_percent": {"450 nm": 61, "550 nm": 65, "633 nm": 69, "650 nm": 70}, "permittivity_at_633_nm": {"ε1": -13, "ε2": 18}, "interband_ε2": {"0.5 eV": 123, "0.75 eV": 70, "1 eV": 43, "1.25 eV": 33, "1.5 eV": 27, "2 eV": 17, "3 eV": 9.6, "5 eV": 5.1}, "plasmonic_quality_−ε1/ε2_at_633_nm": 0.72, "colour_CIELAB": {"L*": 85, "a*": 1, "b*": 4, "C*": 4}, "sunlight_absorbed_by_an_opaque_piece_percent": 29, "daylight_through_a_10_nm_film_percent": 25, "width_of_hyperbolic_range_eV": 0.0, "absorption_of_a_small_sphere_in_water_um2_per_um3": {"400 to 700 nm": 18, "700 to 1350 nm": 3.6}, "mean_interband_ε2_from_800_to_2500_nm": 53}, "structure": {"cell": {"a": 5.573, "c": 7.883}, "sites": [["Pd", "1a", 0, 0, 0], ["Pd", "1c", 0.5, 0.5, 0], ["Pd", "2e", 0, 0.5, 0.5], ["Pd", "2f", 0, 0.5, 0], ["Pd", "8r", 0.2508, 0.2508, 0.2482], ["Ag", "1b", 0, 0, 0.5], ["Sn", "1d", 0.5, 0.5, 0.5]], "relaxed_in": "r²SCAN", "starting_structure": "a calculated one from the Alexandria database"}, "ground_state": {"method": "r²SCAN", "program": "dft", "energy_above_hull_meV_per_atom": 6, "magnetic_order": "none"}, "notes_on_the_results": {"notes": ["The free electrons' plasma energy is 4.38 eV (4.6 across c and 3.9 along c). The plasmon is given for light polarised across c, where the crystal conducts best. That polarisation's ε₁ first rises through zero at 7.33 eV, but with an ε₂ of 2.4 that is too damped to count as a plasmon. With such a loss a zero counts only if its width is under a fifth of its energy, and this one's width is 4.91 eV. That polarisation has no plasmon up to 24 eV.", "For light polarised across c, the ε₂ of the transitions between bands is already over 1 at 0.3 eV, the lowest energy that is looked at, so no onset is given.", "The absorption of a small sphere of it in water has no strong, clear peak between 0.5 and 5 eV, but rises to 95 μm² per μm³ by 5 eV. The sphere's plasmon needs ε₁ near −3.5 and a small ε₂."]}, "run_times": {"this_property": ["r²SCAN single point with independent-particle optics (16 atoms, 256 k-points, 290 bands, k·p interpolation between the k-points): 6.5 min on 4 vCPUs (Intel Xeon)."]}}